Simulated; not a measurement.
{"material": "amorphous Si₈₇B₁₃ oxynitride with 79% N", "family": "silicate glasses and oxynitrides", "design": {"base": "Si", "second": "B", "second_percent": 13, "third": null, "third_percent": 0, "fourth": null, "fourth_percent": 0, "nitrogen": 79}, "nominal_atomic_percent": {"B": 5.45, "N": 45.91, "O": 12.2, "Si": 36.45}, "method": "One cell of this glass, which learned potentials quenched from the melt and DFT then relaxed. One cell's values scatter about the glass's. Springs kept the hot anions from pairing. So fast a quench leaves more disorder than a real glass has, and the composition may really crystallise or unmix. VASP then calculated the cells in r²SCAN+rVV10 at one k-point, without spin. A cell counts as relaxed if no force is over 0.15 eV/Å. A learned potential proposes how the ions follow a strain or a field, and directions in which it slides are pinned. That can leave one cell's modulus a fifth too high. The moduli are Voigt's averages, an upper bound. Neighbours are counted within 1.32 times the cation's usual distance to its three nearest anions, and their means are over the cations. The mean bond length averages each kind of bond's median. The formation energy is from the elements' crystals and molecules, whose runs had their own cutoff and k-meshes, with no correction. The electrons' responses are plain r²SCAN's. The spectrum is of independent electrons on a finer mesh, with the empty bands raised by HSE06's shift. Tauc's line is fitted where α is 30,000 to 200,000 per cm, and no gap is given where it ends well below the cells' lowest transitions. The index is at 633 nm, from ε∞ in a finite field, with that spectrum's dispersion.", "check_against_measurements": {"summary": "Against measurements on dense films and bulk glasses of oxides and oxynitrides, this method's mean error, and its root-mean-square error in a change, were: density 1% low and 5% (45 cases); Young's modulus 18% low and 21% (29 cases); index 1% high and 3% (34 cases); dielectric constant κ 3% low and 37% (76 cases); Tauc gap 13% low and 23% (31 cases, and 1 with no value). Over amorphous materials of all sorts, they were 1% high and 2% for 50 bond lengths, and 1% high and 13% for 53 coordination numbers. No formation energy or thermal conductivity was compared.", "properties": {"density": {"bar": "met", "least_change_taken_as_resolved": "12%"}, "Young's modulus": {"bar": "missed, with an error in a change of 21% (23% among films), against a bar of 11% and 64% for predicting no change", "least_change_taken_as_resolved": "26%"}, "refractive index": {"bar": "missed, with an error in a change of 4.1% among films, against a bar of 3.5% and 19% for predicting no change", "least_change_taken_as_resolved": "7%"}, "dielectric constant κ": {"bar": "missed, with an error in a change of 37% (45% among films), against a bar of 15% and 90% for predicting no change", "least_change_taken_as_resolved": "57%"}, "Tauc gap": {"bar": "missed, with an error in a change of 23%, against a bar of 9% and 39% for predicting no change", "least_change_taken_as_resolved": "26%"}, "mean bond length": {"bar": "missed, with an error in a change of 2.7% among films, against a bar of 2% and 22% for predicting no change", "least_change_taken_as_resolved": "4%"}, "mean coordination number": {"bar": "missed, with an error in a change of 13% (15% among films), against a bar of 10% and 69% for predicting no change", "least_change_taken_as_resolved": "17%"}}}, "atoms_in_the_cell": {"B": 5, "N": 45, "O": 12, "Si": 36}, "density_g_per_cm3": 2.881, "youngs_modulus_gpa": 212.303, "mean_coordination": 3.878, "mean_bond_length_angstrom": 1.698, "formation_energy_ev_per_atom": -1.39, "static_dielectric_constant": 8.01, "refractive_index": 1.929, "tauc_gap_ev": 4.636, "bulk_modulus_gpa": 140.812, "shear_modulus_gpa": 85.008, "electronic_dielectric_constant": 3.626, "hse06_gap_between_levels_at_gamma_ev": 4.772, "failures": [], "structure_from_the_learned_potential": {"cubic_cell_side_angstrom": 10.285, "positions_angstrom": {"B": [[8.344, 6.477, 1.657], [4.152, 0.356, 0.36], [1.735, 2.765, 8.144], [1.499, 8.55, 5.163], [3.456, 4.056, 1.297]], "N": [[5.864, 10.283, 5.182], [6.491, 3.924, 7.645], [5.659, 6.239, 6.382], [6.146, 6.416, 8.983], [3.183, 2.974, 7.787], [1.191, 9.985, 4.996], [9.482, 8.231, 8.533], [7.337, 2.739, 1.633], [3.078, 0.456, 6.727], [6.94, 10.19, 2.525], [3.342, 6.288, 8.104], [3.419, 0.886, 9.508], [1.086, 5.062, 3.795], [9.482, 4.0, 6.412], [8.86, 5.596, 8.419], [0.487, 0.02, 10.039], [8.529, 9.769, 4.711], [0.932, 1.84, 7.403], [10.068, 9.134, 2.359], [2.446, 7.951, 6.059], [5.68, 1.136, 7.618], [7.248, 4.859, 5.08], [2.237, 2.604, 5.093], [9.044, 3.58, 3.529], [4.908, 3.257, 5.587], [8.446, 7.007, 0.362], [8.647, 6.976, 6.132], [2.596, 4.576, 0.311], [5.486, 2.19, 3.437], [6.67, 7.629, 4.103], [9.421, 6.388, 2.565], [5.519, 0.759, 0.689], [4.928, 3.986, 1.354], [4.666, 8.668, 7.553], [9.12, 10.157, 7.218], [7.496, 2.113, 5.702], [0.869, 6.179, 9.89], [3.195, 9.635, 0.94], [8.333, 10.072, 0.089], [0.766, 3.548, 8.901], [0.499, 7.849, 4.402], [10.075, 3.998, 1.308], [8.49, 2.142, 8.409], [3.088, 3.509, 2.643], [6.807, 6.023, 1.736]], "O": [[2.161, 8.927, 8.59], [9.69, 1.356, 1.986], [7.351, 4.373, 10.061], [1.903, 7.451, 2.08], [2.969, 5.041, 5.832], [3.614, 7.082, 0.231], [5.034, 5.274, 3.628], [4.525, 7.673, 2.548], [7.04, 8.731, 7.049], [6.09, 8.449, 0.437], [10.044, 1.637, 5.253], [0.813, 6.075, 6.993]], "Si": [[2.153, 10.0, 9.819], [4.963, 6.96, 7.803], [7.241, 5.084, 8.638], [9.42, 9.942, 8.948], [0.431, 7.551, 2.748], [8.449, 3.608, 5.112], [9.731, 10.26, 1.136], [10.038, 4.825, 2.888], [6.951, 9.406, 4.062], [9.631, 6.796, 9.401], [5.934, 4.552, 6.158], [3.042, 9.103, 7.202], [5.688, 6.66, 3.036], [1.453, 1.196, 5.872], [9.857, 2.884, 7.797], [4.726, 3.71, 3.108], [7.14, 6.574, 5.422], [8.667, 8.466, 7.05], [5.793, 9.771, 6.868], [6.803, 9.853, 0.806], [8.798, 0.797, 5.811], [9.558, 5.645, 6.851], [5.817, 1.765, 5.061], [9.009, 2.803, 2.002], [0.866, 4.446, 0.047], [2.631, 6.098, 9.686], [3.287, 3.461, 6.156], [3.309, 8.024, 1.512], [1.968, 3.724, 3.867], [10.097, 9.433, 4.071], [7.044, 2.286, 7.631], [2.362, 6.326, 6.672], [6.244, 1.467, 2.103], [6.742, 7.022, 0.142], [3.902, 1.394, 7.944], [6.553, 4.185, 1.115]]}}, "structure_relaxed_by_dft": {"cubic_cell_side_angstrom": 10.285, "positions_angstrom": {"B": [[8.335, 6.485, 1.657], [4.148, 0.36, 0.35], [1.744, 2.769, 8.146], [1.512, 8.553, 5.158], [3.459, 4.06, 1.306]], "N": [[5.874, 10.278, 5.178], [6.499, 3.918, 7.639], [5.67, 6.242, 6.385], [6.142, 6.405, 8.987], [3.192, 2.983, 7.783], [1.191, 9.991, 5.005], [9.488, 8.238, 8.537], [7.335, 2.744, 1.64], [3.083, 0.453, 6.722], [6.928, 10.181, 2.514], [3.344, 6.295, 8.101], [3.408, 0.896, 9.506], [1.066, 5.076, 3.817], [9.493, 3.993, 6.423], [8.864, 5.597, 8.421], [0.483, 0.038, 10.039], [8.535, 9.782, 4.691], [0.943, 1.838, 7.409], [10.065, 9.131, 2.349], [2.465, 7.953, 6.05], [5.68, 1.136, 7.609], [7.264, 4.857, 5.091], [2.235, 2.616, 5.1], [9.039, 3.572, 3.533], [4.912, 3.266, 5.568], [8.439, 7.009, 0.365], [8.662, 6.976, 6.132], [2.599, 4.573, 0.312], [5.477, 2.176, 3.438], [6.681, 7.63, 4.099], [9.401, 6.388, 2.571], [5.516, 0.762, 0.676], [4.928, 3.965, 1.358], [4.671, 8.669, 7.56], [9.115, 10.146, 7.205], [7.497, 2.11, 5.704], [0.871, 6.183, 9.895], [3.197, 9.628, 0.931], [8.328, 10.076, 0.085], [0.767, 3.54, 8.915], [0.514, 7.858, 4.389], [10.076, 4.004, 1.316], [8.497, 2.117, 8.397], [3.077, 3.535, 2.657], [6.787, 6.026, 1.737]], "O": [[2.155, 8.931, 8.588], [9.678, 1.351, 2.0], [7.349, 4.379, 10.067], [1.899, 7.446, 2.071], [2.975, 5.047, 5.821], [3.622, 7.072, 0.235], [5.039, 5.27, 3.636], [4.515, 7.673, 2.558], [7.039, 8.724, 7.047], [6.084, 8.449, 0.427], [10.043, 1.648, 5.263], [0.824, 6.072, 6.999]], "Si": [[2.15, 10.006, 9.819], [4.97, 6.959, 7.807], [7.248, 5.079, 8.635], [9.414, 9.954, 8.941], [0.425, 7.54, 2.741], [8.461, 3.599, 5.122], [9.724, 10.263, 1.134], [10.029, 4.828, 2.9], [6.957, 9.405, 4.053], [9.629, 6.802, 9.407], [5.94, 4.556, 6.154], [3.045, 9.102, 7.205], [5.682, 6.663, 3.046], [1.457, 1.205, 5.868], [9.865, 2.878, 7.808], [4.719, 3.704, 3.126], [7.152, 6.575, 5.424], [8.665, 8.456, 7.059], [5.791, 9.769, 6.858], [6.796, 9.852, 0.795], [8.799, 0.792, 5.805], [9.567, 5.642, 6.855], [5.817, 1.758, 5.061], [9.009, 2.806, 2.003], [0.869, 4.449, 0.053], [2.634, 6.093, 9.685], [3.296, 3.468, 6.153], [3.307, 8.022, 1.513], [1.952, 3.737, 3.874], [10.106, 9.44, 4.06], [7.049, 2.281, 7.624], [2.369, 6.333, 6.666], [6.234, 1.468, 2.096], [6.736, 7.016, 0.145], [3.902, 1.397, 7.943], [6.55, 4.19, 1.122]]}}, "run_times": ["melt and quench on the learned potential PET-MAD-S 1.6 (with VASP's single points, to correct its pressure), 6 runs (98 to 100 atoms): 4,771 to 10,368 s each on 4 vCPUs (AMD EPYC, Intel Xeon).", "r²SCAN+rVV10 relaxation in VASP, 6 runs (98 to 100 atoms): 170 to 352 s each on 16 vCPUs (AMD EPYC, Intel Xeon).", "r²SCAN response to a field in VASP, 4 runs (98 to 100 atoms): 615 to 1,773 s each on 16 vCPUs (AMD EPYC, Intel Xeon).", "r²SCAN+rVV10 force constants in VASP, 4 runs (98 to 100 atoms): 421 to 638 s each on 16 vCPUs (AMD EPYC, Intel Xeon).", "r²SCAN+rVV10 elastic constants in VASP, 6 runs (98 to 100 atoms): 502 to 1,326 s each on 16 vCPUs (AMD EPYC, Intel Xeon).", "HSE06 levels in VASP, 4 runs (98 to 100 atoms): 105 to 160 s each on 16 vCPUs (AMD EPYC).", "r²SCAN optical spectrum in VASP, 4 runs (98 to 100 atoms): 342 to 842 s each on 16 vCPUs (AMD EPYC, Intel Xeon)."]}